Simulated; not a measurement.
{"formula": "Ag6AuSn2", "space_group": "C2/c", "property": "vacancy", "of": {"defect": "Ag vacancy", "site": ["Ag", "8f", 0.0354, 0.1331, 0.4639], "charge": 0}, "method": {"name": "r²SCAN supercell, relaxed in a fixed cell", "program": "dft", "known_error": "In 25 pure metals the vacancy's energy was 0.3 eV from the measured one on average and up to 1.1 eV off; no alloy or metallic compound was checked, and of magnetic compounds only two oxides, whose O vacancies were 0.3 and 0.9 eV too high."}, "notes": ["It is in a supercell of 72 atoms that repeats every 10.8 Å.", "An element's sites are numbered in the order in which the structure lists them.", "The values leave out spin–orbit coupling.", "The remaining notes are on the crystal's structure and ground state.", "r²SCAN puts grey tin, the reference for Sn, about 0.1 eV per atom too far below white tin, the metal (against the real difference in Mehl et al., arXiv:2010.07168). So a metal's formation energy can be about 0.1 eV too high for each Sn atom, as our fit to measured intermetallics also finds, with a wide scatter. That changes its energy above the hull only where elemental Sn is a competing phase."], "caution": "Some of these results are doubtful; see the notes after them.", "structure": {"cell": {"a": 10.819, "b": 10.125, "c": 7.528, "beta": 123.7}, "sites": [["Ag", "8f", 0.0354, 0.1331, 0.4639], ["Ag", "8f", 0.0933, 0.4053, 0.1772], ["Ag", "8f", 0.2296, 0.3419, 0.6275], ["Au", "4e", 0, 0.6736, 0.25], ["Sn", "8f", 0.1949, 0.0966, 0.9428]], "relaxed_in": "r²SCAN", "starting_structure": "a calculated one from the Alexandria database"}, "values": {"formation_energy_with_its_atom_put_in_its_element_eV": 0.19, "the_same_with_no_atom_moved_eV": 0.48, "element_as": "fcc Ag (space group Fm-3m)", "change_of_net_moment_muB": 0.0}, "ground_state": {"method": "r²SCAN", "program": "dft", "energy_above_hull_meV_per_atom": 74, "magnetic_order": "none"}, "notes_on_the_results": {"notes": ["Of the sites that DFT relaxed, the cheapest is Ag1.", "Relaxing moves the nearest atoms: 6 Ag by between 1.26 Å inwards and 0.20 Å outwards; 3 Sn by 0.13 Å inwards on average; 1 Au by 0.03 Å outwards. The distances that shorten by 0.4 Å or more, to under 3.6 Å, are 1 Ag–Ag from 4.28 to 2.93 Å, 1 Ag–Ag from 3.76 to 2.96 Å, 1 Ag–Sn from 3.54 to 3.01 Å and 1 Ag–Sn from 3.60 to 3.19 Å.", "One Ag lies 7.4 Å away, about as far as the supercell reaches, yet its bond to one Sn, which is 5.4 Å from the defect, goes from 2.96 to 3.06 Å. So the distortion may be that of the defect and its copies together, and a lone one's may differ. A learned potential (PET-OMat) gave DFT its first guesses, and found no other low minimum by pushing the atoms around this vacancy. From the undistorted crystal, DFT reached the same energy. Also relaxed: Ag3, 0.05 eV higher (its largest move is Ag's 0.56 Å and its shortest new contact is Ag–Sn at 3.00 Å); Ag2, 0.23 eV higher (its largest move is Ag's 0.34 Å). Part of that comparison is only on the relaxation's coarser k-points.", "The crystal lies above a mixture that has elemental Ag, so Ag's chemical potential in it may be above the element's, which would raise the energy by as much."]}, "run_times": {"this_property": ["The learned potential PET-OMat, relaxations of a supercell with a vacancy (71 atoms, 3 defect positions): 38 s on 16 vCPUs (AMD EPYC).", "r²SCAN relaxation in a fixed cell, 7 runs (16 k-points): from 2.2 min to 4.1 min (both of those: 71 atoms, 6 steps) on 16 vCPUs, summing to 22 min.", "r²SCAN single point, 19 runs: from 56 s (18 atoms, 480 k-points) to 7.3 min (71 atoms, 120 k-points) on 16 vCPUs, summing to 57 min.", "r²SCAN single point (18 atoms, 4×4×4 k-mesh): 33 s on 4 vCPUs (Intel Xeon).", "Together these used 21 vCPU-hours.", "Its runs, timed or not, include those on the perfect crystal, but not any shared ones behind its element's energy."]}}